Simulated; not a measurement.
{"formula": "RbCuMn2Cl8", "space_group": "P-3", "property": "Bader charges", "method": {"name": "r²SCAN+U+rVV10 (U = 1.7 eV on Mn), with Bader's analysis of the density", "program": "our DFT code", "known_error": "In our tests on over 100 crystals, our DFT code's and VASP's mean charges of an element differed by 0.01 e in the median, and by about 0.3 e at most, in perchlorates, where our DFT code's match a calculation with all the electrons."}, "notes": ["Sites are numbered by element in the order of the structure's list, and are given only where an element's atoms differ by 0.05 e or more.", "A Bader charge is not an oxidation state: in a salt it's usually smaller, and in an alloy it also counts how the atoms share the space.", "Our own script averages the atoms' charges, and gives any maximum of the density on a bond between two like atoms of a non-metal or metalloid to those atoms.", "The remaining notes are on the crystal's structure and ground state.", "r²SCAN binds monovalent Cu in halides too weakly against divalent Cu and the metal, by 0.3 to 0.5 eV for each Cu atom in our tests against measurement. So it makes the real CuCl, CuBr and CuI unstable, and halides with less Cu too stable.", "r²SCAN+U+rVV10 can choose the wrong magnetic order, or give one to a crystal that really has none."], "caution": "The crystal's structure or ground state is in some doubt; see the notes after the results.", "structure": {"cell": {"a": 6.241, "c": 8.665}, "sites": [["Rb", "1a", 0, 0, 0], ["Cu", "1b", 0, 0, 0.5], ["Mn", "2d", "1/3", "2/3", 0.2727], ["Cl", "2d", "1/3", "2/3", 0.0091], ["Cl", "6g", -0.0243, 0.2936, 0.34]], "relaxed_in": "r²SCAN+U+rVV10 (U = 1.7 eV on Mn)", "starting_structure": "a calculated one from the Alexandria database"}, "values": {"mean_charges_e": {"Rb": 0.88, "Cu": 1.1, "Mn": 1.44, "Cl": -0.61}, "charges_of_unlike_sites_e": {"Cl1": -0.68, "Cl2": -0.59}, "mean_basin_volumes_Å3": {"Rb": 27.6, "Cu": 9.6, "Mn": 13.2, "Cl": 28.6}}, "ground_state": {"method": "r²SCAN+U+rVV10", "program": "our DFT code", "energy_above_hull_meV_per_atom": 89, "magnetic_order": "ferrimagnetic"}, "notes_on_the_results": {"notes": ["The remaining notes are on the crystal's structure and ground state.", "The crystal has moments on Cu, which has no U, and in our tests on such compounds so narrow a gap in r²SCAN+U+rVV10 was typically a seventh of HSE06's."]}, "run_times": {"this_property": ["Our DFT code, r²SCAN+U+rVV10 single point with Bader charges (12 atoms, 144 k-points, spin-polarised): 19 s on 16 vCPUs (AMD EPYC)."]}}